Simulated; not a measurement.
{"formula": "BaCuSeF", "space_group": "P4/nmm", "property": "the gap's shift by zero-point motion and by warming, and its slope", "method": {"name": "the gap with temperature, starting from the crystal as relaxed in r²SCAN", "program": "VASP 6.6.1; our DFT code; the learned potential PET-OMAD; the learned potential PET-MAD", "settings": {"functional": "r2SCAN"}, "run_in": "r²SCAN", "in_general": "Second-order perturbation theory (Allen, Heine and Cardona, non-adiabatic) shifts the ground state's band edges by PBEsol's or r²SCAN's harmonic phonons, corrected for long polar waves. Thermal expansion comes from a learned potential, which relaxes the crystal itself, and its effect from the ground state's method. Anharmonicity, spin–orbit coupling and excitons are omitted. PBE's zero-point shifts mostly lie within 25% of measured ones (Miglio and others, 2020), and slopes are usually too gentle. A run that names no functional takes r²SCAN where the tool allows that for the crystal, and otherwise PBEsol. In our tests on 15 crystals, r²SCAN's zero-point shifts were 40% over measured ones at the median. PBEsol's shifts are ABINIT's or Quantum ESPRESSO 7.5's, with our own pseudopotentials. r²SCAN's are VASP's, from displaced supercells. Our scripts join the sums and work out α, the expansion, supercells' force constants and, outside ABINIT, the longest waves."}, "structure": {"origin_choice": 2, "cell": {"a": 4.221, "c": 9.17}, "sites": [["Ba", "2c", 0.25, 0.25, 0.3288], ["Cu", "2a", 0.75, 0.25, 0], ["Se", "2c", 0.25, 0.25, 0.8483], ["F", "2b", 0.75, 0.25, 0.5]], "relaxed_in": "r²SCAN", "starting_structure": "a calculated one from the Materials Project"}, "values": {"zero-point_shift_of_the_gap_with_r²SCAN's_phonons_in_meV": null, "shift_of_the_gap_at_300_K_from_the_static_crystal's_with_r²SCAN's_phonons_in_meV": null, "change_of_the_gap_with_temperature_near_300_K_with_r²SCAN's_phonons_in_meV/K": null, "change_of_the_gap_with_temperature_near_300_K_at_a_fixed_lattice_with_r²SCAN's_phonons_in_meV/K": null, "zero-point_shift_of_the_gap_at_a_fixed_lattice_with_r²SCAN's_phonons_in_meV": null, "shift_of_the_gap_at_300_K_at_a_fixed_lattice_with_r²SCAN's_phonons_in_meV": null, "band_gap_at_300_K_with_r²SCAN's_phonons_in_eV": null, "Fröhlich_coupling_α_of_the_more_strongly_coupled_carrier_with_r²SCAN's_phonons": null}, "notes_on_the_results": {"notes": ["The gap with temperature, by the non-adiabatic theory of Allen, Heine and Cardona in VASP, with r²SCAN's electrons and harmonic phonons in the ground state's own cell: not settled. The phonons were calculated in one supercell, of 128 atoms and with one wave vector for its electrons, and interpolated to a mesh of 18×18×8, with a correction for longer polar waves. Halving that mesh moves the shifts at 0 and 300 K by 33 and 3 meV, and the slope by 0.12 meV/K, which is too much to trust them. What was calculated follows, but may be far off, and counts as no value. Between the ground state's band edges this calculation has a gap of 1.74 eV.", "At a fixed lattice, zero-point motion moves the valence edge (at Γ) by +79 meV and the conduction edge (at Γ) by −56, and so the gap by −134. At 300 K these are +44, −85 and −129 meV.", "For comparison, the long-range field of polar phonons alone would bind a hole by 92 meV (α = 3.3, with ⟨√m⟩² = 1.6 electron masses), and an electron by 48 meV (α = 1.7, with ⟨√m⟩² = 0.47 electron masses). That is Fröhlich's αħω, with ε∞ = 5.4, ε₀ = 12.9 and a mean polar phonon of 27 meV. The Born charges and ε∞ are by perturbation theory in our DFT code, with r²SCAN.", "The phonons' mean energy is 17 meV. The atoms' root mean square displacements along one axis at 0 and 300 K are, in pm: F 6.5 and 11.5; Cu 6.3 and 18.4; Se 4.6 and 11.9; Ba 3.8 and 10.0.", "The thermal expansion is by the quasi-harmonic approximation to first order, in the learned potential PET-OMAD, on a structure that the potential relaxed and DFT didn't. Put on the ground state's own cell, it changes the volume by +0.69% at 0 K and +2.46% at 300 K, by which temperature it has changed a by +0.81% and c by +0.82%. In r²SCAN that moves the gap by 0 and 0 meV, with a slope of −0.006 meV/K near 300 K. A second learned potential, PET-MAD, gives its own expansion, likewise of a structure that it relaxed, by which the gap in r²SCAN moves by −4 and −27 meV, with a slope of −0.100 meV/K. The two potentials differ too much for either to be trusted.", "At a fixed lattice, the gap changes by −0.110 meV/K near 300 K. With the expansion's 0 and 0 meV, its shifts at 0 and 300 K would be −134 and −128 meV, with a slope of −0.116 meV/K, but those totals count as no value. None of these shifts is settled.", "The phonons were calculated in one supercell, of 128 atoms and with one wave vector for its electrons, and interpolated to a mesh of 18×18×8, with a correction for longer polar waves. Halving that mesh moves the shifts at 0 and 300 K by 33 and 3 meV, and the slope by 0.12 meV/K, which is too much to trust them. The sum's broadening, of 20 meV, makes the polar phonons' part of the slope a tenth or two too steep. Cu moves so far that anharmonicity, which is left out, probably matters at 300 K."]}, "run_times": {"this_calculation": ["Our DFT code, r²SCAN single point, 8 runs (8 atoms): from 8 s (100 k-points) to 12 s (256 k-points) on 4 vCPUs (AMD EPYC), summing to 90 s.", "Our DFT code, r²SCAN DFPT permittivity and Born charges with their ground state (8 atoms, 100 k-points, further k-points of its own for the field's response): 78 s on 4 vCPUs (AMD EPYC).", "The learned potential PET-OMAD, relaxation, and quasi-harmonic phonons in supercells (8-atom unit cell): 2.0 min on 4 vCPUs (AMD EPYC).", "Our DFT code, r²SCAN single point with band energies, 7 runs (8 atoms, 64 k-points): from 9 s (bands at 24 k-points) to 10 s (bands at 30 k-points) on 4 vCPUs (AMD EPYC), summing to 67 s.", "The learned potential PET-MAD, relaxation, and quasi-harmonic phonons in supercells (8-atom unit cell): 2.5 min on 4 vCPUs (AMD EPYC)."]}}